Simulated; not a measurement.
{"material": "amorphous SiO₂/largely crystalline HfO₂ with an oxide layer of 50% Hg and 50% Yb", "family": "dipole layers between amorphous silica and largely crystalline hafnia", "design": {"dopant": "Yb", "codopant": "Hg", "share": 50}, "added_cations_1e14_per_cm2": {"Hg": 3.63, "Yb": 3.63}, "method": "Learned potentials made this structure. NEP89 quenched the two films, and PET-MAD relaxed them, and then, with every mass set to 25 u, melted the middle of the stack at 5000 K, held it at 3200 K for 4.5 ps, cooled it to 1400 K in 9 ps and then to 100 K, and relaxed it. r²SCAN in VASP at 420 eV (PAW, Γ point, dipole correction) then relaxed it for up to 12 steps, towards 0.12 eV/Å. Atoms tagged 0 stayed where the potentials put them, and those tagged 2 moved as one body. A threshold shift is the vacuum step of a blank, which is the same stack with a layer of HfO₂, less this stack's. The learned potential is poor for open 4f shells, so it melted Lu in place of Yb, and only the DFT relaxation tells the two apart. There Yb is trivalent, with its 4f electrons held in the core, so their levels are left out of the gap. Our DFT code has no PAW file of Eu, Gd or Yb with 4f in the core, so VASP calculated these cells. The undoped ones are our DFT code's.", "check_against_measurements": "This method missed its check: for six elements, differences between mean shifts were 0.32 V off, where 0.25 was allowed and predicting no change gives 0.44. That supports a large change's direction, and not its size. The other quantities are unchecked. No measured shift was compared for Hg. No measured shift was compared for Yb.", "limits": "There is no silicon channel, gate metal or fixed charge, and the layer was put at the interface by hand. The potentials have no explicit long-range electrostatics. PET-MAD's energies favour large dipoles more than r²SCAN's do, so it probably exaggerates differences between layers. The slab's free faces can set its gap. The melt's height is fixed by an assumed volume for each oxide, which the added thickness mostly repeats.", "note": "This is one small glass. Its step scatters from glass to glass by 0.6 to 1.2 V, depending on the layer, so only the mean of many is a prediction. A state's shares are of its weight inside VASP's PAW spheres, and another division would give other shares.", "zero_of_the_shifts": "The blank only adds HfO₂ to HfO₂, which should shift nothing, yet its vacuum step lies 0.26 ± 0.05 V from that of the stack with no layer, for an unknown cause. So the zero of these shifts is unsure by about that much, and those from the blank were mostly more negative than the measured ones.", "r2SCAN": {"vacuum_step_hafnia_less_silica_eV": -2.421, "slab_gap_eV": 2.488, "highest_filled_state_shares": {"O": 0.92, "Si": 0.01, "Hf": 0.0, "Yb": 0.03, "Hg": 0.04}, "lowest_empty_state_shares": {"O": 0.38, "Si": 0.0, "Hf": 0.11, "Yb": 0.02, "Hg": 0.49}, "threshold_shift_V": 0.741, "largest_force_left_eV_per_angstrom": 0.102, "dopants": {"Hg": {"effective_coordination_number": 2.9, "oxygen_bond_angstrom": 2.117, "share_of_its_oxygens_on_Si": 0.54, "share_of_its_oxygens_on_Hf": 0.46}, "Yb": {"effective_coordination_number": 4.89, "oxygen_bond_angstrom": 2.173, "share_of_its_oxygens_on_Si": 0.5, "share_of_its_oxygens_on_Hf": 0.5}}, "Si_O_Si_bridges": 40, "oxygens_on_one_Si": 16, "O_O_bonds": 0}, "structure_from_the_learned_potentials": {"cell_angstrom": [10.5, 10.5, 29.0], "elements": "O O Si O O Si O Si Si O O O Si O O O O O O O O O O Si O O O O O Si Si O Si Si O O O O Si O O O O Si Si O Si Si Si O O Si Si O Si O O O Si O O O Si O Si O O Si O O O Si O O Hf O O O Hf O Hf O O O O O O Hf O O Hf O O O O O Hf O Hf O Hf O Hf O Hf Hf O Hf Hf Hf O Hf O O Hf O O Hf O Hf O Hf O O O O O O O O Hf Hf O Hf O O O O Hf O Hf O O O Yb O Hg O Hg O O O O Yb O O O Hg Hg Yb Yb O", "tags": "101110010000011110111100011001100101111000100010100000101101001000011010121221211211122112111121122211222212222121212122112212211112111222211212111111111111111111", "positions_angstrom": [[6.773, 7.53, 11.324], [4.267, 9.809, 8.697], [1.97, 1.304, 11.597], [5.738, 9.349, 18.268], [0.383, 1.588, 11.68], [1.011, 0.326, 6.65], [6.202, 9.382, 6.777], [4.766, 1.466, 14.717], [4.406, 6.244, 7.118], [1.91, 1.123, 5.548], [3.037, 5.492, 7.509], [6.726, 3.792, 5.089], [10.164, 8.204, 6.537], [1.255, 6.562, 9.666], [7.421, 9.577, 13.996], [2.571, 7.785, 12.729], [8.664, 6.853, 16.505], [7.624, 4.59, 7.507], [2.394, 8.956, 10.318], [8.842, 1.502, 13.471], [2.797, 2.607, 12.076], [2.535, 0.996, 10.073], [8.337, 10.475, 7.767], [10.288, 6.881, 9.078], [7.386, 8.302, 8.816], [1.861, 4.04, 9.261], [5.155, 0.666, 13.424], [5.408, 3.419, 7.371], [9.9, 5.67, 8.072], [3.002, 9.079, 11.856], [6.842, 2.571, 16.708], [10.489, 1.35, 7.355], [3.357, 1.663, 6.075], [1.894, 5.254, 10.384], [8.288, 2.269, 6.435], [0.824, 5.002, 11.583], [3.415, 5.391, 10.895], [4.596, 9.145, 11.718], [7.946, 8.157, 10.348], [9.252, 4.658, 5.585], [2.946, 2.609, 7.356], [0.332, 9.541, 5.924], [1.601, 5.677, 14.012], [2.288, 4.052, 7.684], [7.985, 3.82, 6.117], [8.599, 2.178, 9.071], [7.695, 2.66, 10.329], [4.647, 9.438, 7.156], [2.744, 10.116, 9.242], [0.233, 6.815, 5.902], [1.908, 10.267, 7.874], [6.268, 4.406, 8.36], [8.918, 1.454, 7.673], [4.84, 5.424, 5.753], [9.755, 2.408, 12.522], [10.433, 8.205, 8.151], [8.215, 9.582, 10.986], [6.654, 3.874, 9.829], [7.622, 9.087, 7.43], [9.2, 7.111, 10.241], [4.16, 0.255, 6.303], [5.475, 5.844, 8.327], [0.383, 5.055, 13.141], [4.175, 7.852, 6.909], [10.364, 5.351, 6.54], [8.543, 8.26, 6.377], [1.026, 4.237, 6.683], [2.5, 7.024, 14.181], [10.325, 0.293, 16.142], [4.233, 2.712, 5.159], [3.589, 0.824, 15.691], [5.255, 3.833, 5.774], [8.196, 7.614, 19.642], [6.808, 0.76, 23.851], [5.003, 4.774, 15.012], [6.811, 4.259, 23.861], [1.557, 0.757, 23.851], [5.817, 0.797, 20.242], [2.853, 9.5, 23.482], [3.032, 7.851, 20.182], [7.041, 6.023, 19.825], [9.578, 2.507, 22.092], [4.633, 3.03, 14.237], [0.6, 9.522, 18.132], [5.742, 7.747, 20.3], [9.25, 7.759, 23.903], [6.856, 6.006, 21.899], [6.966, 2.425, 19.87], [5.725, 4.256, 20.247], [6.853, 9.509, 21.894], [1.73, 6.081, 19.785], [5.918, 2.702, 18.082], [0.508, 7.76, 20.177], [0.387, 5.956, 18.266], [6.857, 2.516, 21.897], [0.463, 4.273, 20.247], [9.926, 4.218, 18.261], [1.605, 6.003, 21.899], [2.855, 2.503, 23.485], [6.809, 7.76, 23.852], [7.131, 9.558, 19.641], [1.93, 8.102, 15.242], [8.104, 9.506, 23.478], [4.325, 9.502, 22.092], [0.191, 0.757, 22.378], [8.105, 2.505, 23.482], [2.938, 3.949, 19.602], [8.105, 6.006, 23.484], [2.854, 6.001, 23.487], [0.19, 7.756, 22.378], [3.998, 7.753, 23.909], [4.471, 4.522, 18.474], [4.003, 4.252, 23.911], [8.155, 4.299, 19.253], [5.439, 7.754, 22.381], [4.139, 4.142, 16.633], [4.328, 6.004, 22.098], [9.77, 0.632, 18.158], [1.557, 7.753, 23.854], [0.194, 4.257, 22.382], [5.771, 6.142, 18.275], [1.848, 9.495, 19.739], [9.25, 0.754, 23.902], [9.576, 9.507, 22.086], [8.31, 1.0, 19.677], [3.998, 0.748, 23.905], [1.608, 2.513, 21.898], [8.438, 9.613, 18.039], [0.411, 2.445, 18.263], [2.883, 0.85, 19.475], [4.404, 7.804, 18.708], [5.444, 4.256, 22.385], [3.221, 6.145, 18.362], [1.684, 2.404, 19.851], [3.058, 9.134, 17.927], [4.33, 2.506, 22.098], [1.603, 9.504, 21.895], [9.253, 4.254, 23.905], [5.439, 0.754, 22.379], [6.693, 5.708, 14.269], [8.545, 5.374, 15.293], [1.56, 4.256, 23.86], [8.247, 1.862, 17.072], [9.578, 6.006, 22.095], [1.865, 9.89, 16.195], [0.431, 0.654, 20.208], [4.419, 0.661, 17.851], [6.604, 1.603, 10.955], [6.967, 7.67, 14.054], [6.172, 1.447, 15.715], [9.554, 5.85, 13.64], [9.649, 4.17, 16.359], [2.304, 10.442, 12.471], [9.668, 7.805, 18.107], [6.887, 4.007, 15.986], [8.732, 3.146, 11.457], [3.964, 6.417, 14.59], [4.714, 2.367, 11.5], [4.996, 6.612, 10.987], [6.466, 10.113, 12.081], [8.447, 0.5, 15.151], [0.006, 3.497, 13.466]]}, "structure_after_r2SCAN": {"cell_angstrom": [10.5, 10.5, 29.0], "elements": "O O Si O O Si O Si Si O O O Si O O O O O O O O O O Si O O O O O Si Si O Si Si O O O O Si O O O O Si Si O Si Si Si O O Si Si O Si O O O Si O O O Si O Si O O Si O O O Si O O Hf O O O Hf O Hf O O O O O O Hf O O Hf O O O O O Hf O Hf O Hf O Hf O Hf Hf O Hf Hf Hf O Hf O O Hf O O Hf O Hf O Hf O O O O O O O O Hf Hf O Hf O O O O Hf O Hf O O O Yb O Hg O Hg O O O O Yb O O O Hg Hg Yb Yb O", "tags": "101110010000011110111100011001100101111000100010100000101101001000011010121221211211122112111121122211222212222121212122112212211112111222211212111111111111111111", "positions_angstrom": [[6.811, 7.7, 11.347], [4.267, 9.809, 8.697], [2.01, 1.309, 11.606], [6.169, 9.312, 18.235], [0.432, 1.644, 11.671], [1.011, 0.326, 6.65], [6.202, 9.382, 6.777], [5.036, 1.426, 14.717], [4.406, 6.244, 7.118], [1.91, 1.123, 5.548], [3.037, 5.492, 7.509], [6.726, 3.792, 5.089], [10.164, 8.204, 6.537], [1.261, 6.573, 9.652], [7.615, 9.57, 13.913], [2.622, 7.763, 12.704], [8.959, 6.759, 16.637], [7.624, 4.59, 7.507], [2.372, 8.96, 10.312], [8.958, 1.524, 13.49], [2.856, 2.584, 12.129], [2.563, 0.996, 10.085], [8.337, 10.475, 7.767], [10.288, 6.881, 9.078], [7.386, 8.302, 8.816], [1.878, 4.044, 9.267], [5.307, 0.569, 13.438], [5.408, 3.419, 7.371], [9.9, 5.67, 8.072], [3.012, 9.079, 11.833], [7.204, 2.508, 16.631], [10.489, 1.35, 7.355], [3.357, 1.663, 6.075], [1.959, 5.285, 10.35], [8.288, 2.269, 6.435], [0.962, 5.037, 11.611], [3.504, 5.436, 10.776], [4.601, 9.181, 11.669], [8.012, 8.215, 10.321], [9.252, 4.658, 5.585], [2.946, 2.609, 7.356], [0.332, 9.541, 5.924], [1.824, 5.607, 14.04], [2.288, 4.052, 7.684], [7.985, 3.82, 6.117], [8.599, 2.178, 9.071], [7.71, 2.663, 10.327], [4.647, 9.438, 7.156], [2.745, 10.119, 9.238], [0.233, 6.815, 5.902], [1.908, 10.267, 7.874], [6.268, 4.406, 8.36], [8.918, 1.454, 7.673], [4.84, 5.424, 5.753], [9.804, 2.459, 12.508], [10.433, 8.205, 8.151], [8.334, 9.645, 10.919], [6.665, 3.871, 9.831], [7.622, 9.087, 7.43], [9.202, 7.104, 10.246], [4.16, 0.255, 6.303], [5.475, 5.844, 8.327], [0.558, 5.089, 13.165], [4.175, 7.852, 6.909], [10.364, 5.351, 6.54], [8.543, 8.26, 6.377], [1.026, 4.237, 6.683], [2.743, 6.952, 14.126], [10.658, 0.21, 16.071], [4.233, 2.712, 5.159], [3.876, 0.832, 15.737], [5.255, 3.833, 5.774], [8.637, 7.605, 19.632], [7.296, 0.749, 23.796], [5.31, 4.748, 14.906], [7.299, 4.249, 23.806], [2.045, 0.747, 23.797], [6.284, 0.785, 20.204], [3.34, 9.49, 23.428], [3.467, 7.87, 20.161], [7.484, 6.02, 19.765], [10.066, 2.497, 22.037], [4.924, 2.982, 14.21], [1.01, 9.545, 18.09], [6.187, 7.74, 20.262], [9.738, 7.749, 23.849], [7.344, 5.996, 21.844], [7.406, 2.426, 19.821], [6.186, 4.258, 20.209], [7.341, 9.499, 21.839], [2.148, 6.097, 19.75], [6.342, 2.703, 18.043], [0.947, 7.755, 20.131], [0.827, 5.954, 18.229], [7.345, 2.506, 21.842], [0.955, 4.27, 20.201], [10.362, 4.225, 18.218], [2.093, 5.993, 21.844], [3.343, 2.493, 23.43], [7.297, 7.75, 23.798], [7.558, 9.539, 19.597], [2.302, 8.005, 15.277], [8.592, 9.496, 23.423], [4.813, 9.492, 22.037], [0.679, 0.747, 22.323], [8.593, 2.495, 23.427], [3.428, 3.793, 19.489], [8.593, 5.996, 23.429], [3.342, 5.991, 23.432], [0.678, 7.746, 22.323], [4.486, 7.743, 23.854], [4.922, 4.496, 18.428], [4.491, 4.242, 23.856], [8.609, 4.298, 19.224], [5.927, 7.744, 22.326], [4.535, 4.229, 16.581], [4.815, 5.994, 22.044], [10.159, 0.631, 18.048], [2.045, 7.743, 23.799], [0.682, 4.246, 22.327], [6.193, 6.136, 18.253], [2.277, 9.497, 19.687], [9.737, 0.744, 23.848], [10.064, 9.497, 22.031], [8.748, 1.033, 19.578], [4.485, 0.738, 23.85], [2.095, 2.503, 21.843], [8.858, 9.587, 18.026], [0.78, 2.426, 18.235], [3.297, 0.814, 19.445], [4.825, 7.784, 18.695], [5.932, 4.246, 22.331], [3.662, 6.104, 18.42], [2.096, 2.373, 19.798], [3.464, 9.084, 17.894], [4.818, 2.496, 22.043], [2.091, 9.494, 21.84], [9.741, 4.244, 23.85], [5.927, 0.744, 22.324], [7.017, 5.684, 14.287], [8.827, 5.345, 15.345], [2.048, 4.246, 23.805], [8.6, 1.76, 16.954], [10.065, 5.996, 22.04], [2.222, 9.831, 16.162], [0.883, 0.639, 20.198], [4.85, 0.62, 17.837], [6.645, 1.574, 10.946], [7.261, 7.642, 13.993], [6.455, 1.387, 15.688], [9.808, 5.972, 13.734], [9.98, 4.139, 16.36], [2.31, 10.431, 12.476], [10.091, 7.794, 18.094], [7.238, 3.931, 15.896], [8.741, 3.161, 11.466], [4.246, 6.334, 14.364], [4.761, 2.304, 11.502], [5.041, 6.723, 10.956], [6.542, 10.06, 12.037], [8.741, 0.378, 15.097], [0.03, 3.567, 13.459]]}, "run_times": ["melt and quench of 2 cells with the learned potential PET-MAD, 64 runs (162 atoms): 2,066 to 5,110 s each on 4 vCPUs (AMD EPYC, Intel Xeon).", "r²SCAN relaxation in VASP, 114 runs (162 atoms): 1,235 to 19,064 s each on 16 vCPUs (AMD EPYC, Intel Xeon).", "HSE06 single point in VASP, 3 runs (162 atoms): 1,603 to 1,974 s each on 16 vCPUs (AMD EPYC)."]}